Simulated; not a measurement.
{"formula": "NaAgZnF4", "space_group": "Imma", "property": "point defect", "of": {"defect": "Na vacancy"}, "method": {"name": "r²SCAN supercell at one k-point, searched from several starting structures in PBEsol, corrected for its size, and set against HSE06's band edges", "program": "VASP 6.6.1, with our DFT code for the band edges and the permittivity, and pydefect 0.10.1 for the correction"}, "notes": ["Charges from +1 to −1 were calculated, in a supercell of 84 atoms whose images lie 11.3 Å apart. There, at one mean-value k-point, away from Γ, VASP relaxed seven defect structures with PBEsol, and then, with r²SCAN, the best at each charge that the defect held. A relaxation stops, often at its first step in the second functional, once it is predicted to gain under 4 meV more in the first or 8 meV in the second, and that gain is counted. One that runs out of steps may have up to 50 meV left. The size correction (after Kumagai and Oba) uses a static permittivity of 5.4 to 6.9 by axis.", "The remaining notes are on the crystal's structure and ground state.", "r²SCAN puts Cu's and Ag's filled d levels too high, so such a compound's gap is typically 1 to 2 eV too narrow, and can close."], "caution": "Some of these results are doubtful; see the notes after them.", "values": {"stable_charges": null, "transition_levels": null, "formation_energy_with_fermi_level_at_valence_band_top_eV": null, "formation_energy_with_fermi_level_in_mid_gap_eV": null}, "structure": {"cell": {"a": 6.292, "b": 6.698, "c": 9.392}, "sites": [["Na", "4a", 0, 0, 0], ["Ag", "4e", 0, 0.25, 0.6296], ["Zn", "4c", 0.25, 0.25, 0.25], ["F", "8h", 0, 0.0468, 0.244], ["F", "8i", 0.2338, 0.25, 0.0404]], "relaxed_in": "r²SCAN", "starting_structure": "a calculated one from the Alexandria database"}, "ground_state": {"method": "r²SCAN", "program": "our DFT code", "energy_above_hull_meV_per_atom": 48, "magnetic_order": "none"}, "notes_on_the_results": {"notes": ["The band edges are HSE06's, by our DFT code, 3.8 eV apart. Aligned by the mean electrostatic potential, HSE06's valence-band top lies 1.05 eV below r²SCAN's, and its conduction-band bottom 0.55 eV above r²SCAN's, whose gap is 2.18 eV with the supercell's settings. Unless it is said below, a deep level stays put while those edges move, so its depth changes by that edge's shift.", "The defect's levels aren't settled, since at a charge of +1 a run didn't finish or didn't settle.", "The study goes on without counting those runs of the defect, so none of the numbers below is settled. As the Fermi level rises through the gap, the defect's charge goes from 0 to −1. (0/−1) lies 2.35 eV above the valence-band top and 1.43 eV below the conduction-band bottom: its hole traps itself on a single Ag (one with 4 F neighbours). That comes from the closed shell's own orbital, counted from the band edge, which avoids the self-interaction that spreads such a carrier. This level moves with that edge, so HSE06's shift is no part of its depth.", "At a charge of −1, its 6 nearest F (at first 2.26 to 2.31 Å away) move by 0.1 to 0.5 Å outwards. At a charge of 0 the defect has the trapped hole. 80% of its orbital is on one Ag. The Ag's 4 bonds to F, of 2.29 to 2.38 Å, change by between −0.18 and +1.67 Å. The Ag moves 1.61 Å relative to those neighbours.", "Formation energy, not settled: −0.30 eV with the Fermi level in mid-gap (−0.30 eV at the valence-band top and −1.73 eV at the conduction-band bottom), under the conditions of growth that favour the defect most, with a chemical potential, counted from the element at 0 K, of −4.29 eV for Na, in equilibrium with solid AgF from our own calculations, solid NaZnF₃ from the Materials Project, solid Ag₃F₄ (structure by analogy) and solid Ag₂ZnF₄ from OQMD. Under the conditions that favour it least, it costs 0.31 eV more. Where the energy is below zero, the defect would form until it had moved the Fermi level. These energies put the crystal 48 meV per atom above its competing phases of other formulas, so it is taken as level with them, which narrows the chemical potentials' range or fixes them.", "At a charge of 0 the defect can capture an electron from the conduction-band bottom, which frees 1.43 eV. Its luminescence isn't settled, since its levels aren't, so these numbers are only for information. The atoms then rearrange, by 22.7 amu^½ Å in mass-weighted distance, and give 1.46 eV to phonons, which is more than that, so it gives off no light. Of that relaxation, 0.39 eV is the correction for the cell's size, mostly for the ions' polarisation beyond it. The motion and its forces are only those within the cell. An atom moves by 1.5 Å or more, so that distance is too long if a like site lies nearer. By the forces that set off that motion, the phonons' mean energy is 40 meV, and so the Huang–Rhys factor is 37. The two states' parabolas cross 0.00 eV up, which is the classical barrier to capture without light. Any error in HSE06's gap passes into these energies.", "At a charge of +1 at least one starting structure didn't settle, or rearranged the whole cell, and is left out."], "on_the_method": {"known_error": "This sort of defect wasn't checked systematically, but donors' levels deeper than 0.1 eV were 0.4 eV from measured ones on average, and anion vacancies' 0.6 eV; formation energies were 0.5 eV off for Schottky and Frenkel pairs, nearly all in halides, and a like calculation of neutral oxygen vacancies was 0.8 eV off."}}, "run_times": {"this_property": ["Our DFT code, r²SCAN single point (14 atoms, 48 k-points): 10 s on 4 vCPUs (Intel Xeon).", "Our DFT code, HSE06 single point with band energies (14 atoms, 48 k-points, bands at 1 k-point): 52 s on 16 vCPUs (Intel Xeon).", "Our DFT code, r²SCAN single point with band energies (14 atoms, 5×5×5 k-mesh, bands at 4 k-points): 16 s on 4 vCPUs (Intel Xeon).", "Our DFT code, r²SCAN DFPT Γ-point phonons, permittivity and Born charges with their ground state (14 atoms, 72 k-points, further k-points of its own for the field's response): 79 s on 16 vCPUs (Intel Xeon).", "pydefect, finite-size charge corrections, 13 runs: 1 to 2 s each on 4 vCPUs (AMD EPYC), summing to 20 s.", "Its runs, timed or not, include those on the perfect crystal, and any on an element, but not those behind its hull of competing phases."]}}